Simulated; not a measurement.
{"step": "CH3Cl* → CH3* + Cl*", "face": "Mo(110)", "about": "Part of a network of reactions for the thermal atomic layer deposition of Mo on itself. The slab was cut from the crystal at rev-vdW-DF2's lattice (a = 3.149 Å), and is 6.7 Å thick, with its lowest 50% of atoms held. In rev-vdW-DF2's tests of this slab with Cl, CO and an adatom, a finer k-mesh than the energies' moved an energy of adsorption by up to 0.03 eV (1.5%), a wider cell (where the site was the same) by 0.02 eV (0.8%), and more held layers by 0.02 eV (0.9%), where the percentages are of those energies' mean size. ", "method": "Plane-wave PAW DFT in our DFT code. rev-vdW-DF2 made the structures and vibrations, from starts that learned potentials proposed, and r²SCAN+rVV10, optB88-vdW and RPBE are single points on those structures. optB88-vdW is close kin to rev-vdW-DF2, so their agreement shows little, and RPBE has no dispersion, so it binds large fragments too weakly. A star marks what is adsorbed. Each fragment is alone in its cell on a clean face, where a film that grows is crowded and rough. Energies are electronic, with no zero-point energy unless they say so. The slab is Mo64, with its lowest 32 atoms held, in a cell of 1.12 nm² by 25 Å, with a dipole correction. Its k-mesh is 2×2 shifted for structures and 3×3 for energies, which are extrapolated from a Gaussian smearing of 0.2 eV. Each energy had a search for lower electronic states. rev-vdW-DF2's also tested for a magnet, and the other methods have spin only where it found one. Wavenumbers are with the slab held still, so by the reduced mass the stretch of a bond to one of its atoms is too low, by up to about half where that atom is much the lighter. Reactants and products are each at their lowest found, and apart, from runs that aren't among those timed here. Free molecules and solids were relaxed in rev-vdW-DF2 too, in cells and meshes of their own, and each method has one cutoff for them and the slab. Atoms count as bonded within 1.22 times the sum of their covalent radii plus 0.1 Å, and hollows of different stacking aren't told apart.", "search": "The learned potential PET-MAD began 18 scans and 40 guesses with the bonds half made, and refined the lowest, which it also tried at 24 other places. Another learned potential climbed from 32 copies of the lowest tops. DFT tried 3 of the lowest paths, and a lower one may exist. Moves between sites and conformers are taken to be faster than the step. One calculator jumped between all these structures, which is the likely cause of any warning on its trajectory's energy.", "known_errors": ["Against 15 barriers of small molecules on Ru, Rh, Ir and NiAl, derived from measurements (three are those of functionals that match molecular beams, one of them RPBE), the mean absolute error was 0.41 eV (46% of the mean size) in rev-vdW-DF2, 0.50 (55%) in r²SCAN+rVV10, 0.35 (39%) in optB88-vdW and 0.16 (18%) in RPBE. On average rev-vdW-DF2 put the 7 from the gas 0.56 eV (77%) too low, the 5 splittings on the surface 0.29 eV (31%) too low and the 3 recombinations 0.28 eV (22%) too high. In rev-vdW-DF2, 29 differences between them of over 0.2 eV (0.87 on average) were 58% off, and 86% had the right sign. So rev-vdW-DF2 missed our pass mark (0.2 eV and 25%, with differences under 50% off and 85% right in sign). RPBE met it. Trends between faces are barely tested. No measured case had a halogen, a precursor or a large ligand, or was on Mo or a silicide.", "A random 162 steps were searched again on PET-MAD alone, about three times as hard and from another seed. In rev-vdW-DF2 its top was over 0.1 eV lower (about 14% of a typical barrier) in 24, and that much higher in 11. Only 10 of the lower ones were converged saddles that lead to the products, and those were at most 0.5 eV lower.", "As a test of the program alone, VASP made r²SCAN+rVV10 single points on the same structures for 1099 steps of smaller fragments without spin. Its barriers differed from our DFT code's by a mean 0.004 eV (0.6% of their mean size), and by at most 0.03."], "outcome": "The top is a saddle that was converged on DFT's forces, with a negative curvature along its mode. DFT relaxations from its two sides gave the structures before and after it. Those could stop at 0.05 eV/Å, so either may be a shelf and no true minimum.", "top_above_the_reactants_eV": {"rev-vdW-DF2": 0.27, "r²SCAN+rVV10": 0.16, "optB88-vdW": 0.23, "RPBE": 0.28, "range": "0.12 eV, 51% of their mean size (0.11 eV without RPBE)"}, "top_above_the_free_molecule_eV": {"rev-vdW-DF2": -0.44, "r²SCAN+rVV10": -0.65, "optB88-vdW": -0.47, "RPBE": 0.27, "range": "0.92 eV, 201% of their mean size (0.21 eV without RPBE)", "signs": "differ, but only by RPBE's"}, "reaction_energy_eV": {"rev-vdW-DF2": -2.51, "r²SCAN+rVV10": -2.74, "optB88-vdW": -2.45, "RPBE": -2.23, "range": "0.51 eV, 21% of their mean size (0.29 eV without RPBE)", "signs": "agree"}, "rates": {"about": "By transition-state theory, at kT/h over the highest in free energy of the top and the two sides, with no tunnelling, diffusion or count of equivalent paths. Where two fragments meet, a constant is per site, and is to be multiplied by both coverages. The adsorbate's atoms vibrate harmonically on a rigid slab, with imaginary modes and those under 50 cm⁻¹ raised to that, which understates the entropy of what is loosely bound.", "°C": [200, 300, 400], "forward": {"rev-vdW-DF2_zero_point_change_to_the_top_eV": -0.09, "rev-vdW-DF2_prefactor_over_the_top_at_300_°C_per_s": "1.3e+13", "log10_rate_constant_per_s": {"rev-vdW-DF2": [11.1, 11.5, 11.8], "r²SCAN+rVV10": [12.2, 12.4, 12.6], "optB88-vdW": [11.4, 11.8, 12.1], "RPBE": [11.0, 11.4, 11.7], "range": [1.2, 1.0, 0.9], "range_without_RPBE": [1.1, 0.9, 0.8]}}, "backward": {"rev-vdW-DF2_zero_point_change_to_the_top_eV": 0.0, "rev-vdW-DF2_prefactor_over_the_top_at_300_°C_per_s": "2.3e+14", "log10_rate_constant_per_s": {"rev-vdW-DF2": [-15.3, -10.1, -6.4], "r²SCAN+rVV10": [-16.6, -11.1, -7.3], "optB88-vdW": [-14.3, -9.2, -5.7], "RPBE": [-12.4, -7.7, -4.3], "range": [4.2, 3.4, 3.0], "range_without_RPBE": [2.3, 1.9, 1.6]}}, "from_the_gas": {"about": "Of an ideal gas that is trapped at every collision, and then either leaves or takes this step, on 15 sites a nm².", "collisions_per_site_and_s_at_10_Pa": [11000.0, 10000.0, 9500.0], "log10_chance_per_collision": {"rev-vdW-DF2": [0.0, 0.0, 0.0], "r²SCAN+rVV10": [0.0, 0.0, 0.0], "optB88-vdW": [0.0, 0.0, 0.0], "RPBE": [-4.9, -4.3, -3.8], "range": [4.9, 4.3, 3.8], "range_without_RPBE": [0.0, 0.0, 0.0]}}}, "in_rev-vdW-DF2": {"apart": {"CH3Cl*": "Cl to 2 Mo", "CH3*": "C to 3 Mo", "Cl*": "Cl to 3 Mo"}, "along_the_path": {"before": {"eV_against_the_top_on_the_structures_mesh": -0.25, "parting_C1–Cl5_Å": 1.88, "bonded": "Cl to 2 Mo"}, "top": {"eV_against_the_top_on_the_structures_mesh": 0.0, "parting_C1–Cl5_Å": 2.36, "bonded": "Cl to 3 Mo"}, "after": {"eV_against_the_top_on_the_structures_mesh": -2.62, "parting_C1–Cl5_Å": 3.35, "bonded": "C to 3 Mo; H to 1 Mo (×2); Cl to 3 Mo"}}, "at_the_top": {"bonds_to_the_slab_Å": {"Cl5–Mo(s)": [2.55, 2.55, 2.59]}, "own_bonds_Å": {"C1–H2": 1.09, "C1–H3": 1.09, "C1–H4": 1.09}, "bader_charge_e": -0.48, "bader_charges_e": {"C1": -0.08, "H2": 0.05, "H3": 0.05, "H4": 0.05, "Cl5": -0.54}, "work_function_eV": {"clean": 4.84, "with_it": 4.46}, "d_band_centre_of_the_bonded_atoms_when_clean_eV": -0.21, "moment_of_the_cell_μB": 0.36, "largest_move_of_a_slab_atom_Å": 0.1, "wavenumbers_cm-1": "150i 47 82 103 125 168 207 519 554 893 1363 1364 3000 3167 3170", "structure_Å": "C1 0.00 0.00 3.48; H2 -1.01 -0.33 3.24; H3 0.26 1.03 3.23; H4 0.49 -0.45 4.34; Cl5 1.35 -1.17 1.94; Mo(s) 0.95 -2.87 0.03; Mo(s) -0.06 -0.21 0.04; Mo(s) 2.79 -0.28 0.03"}}, "notes": ["No barrier was sought between the gas and its adsorbed state."], "run_times": ["a search for a fragment's poses with the learned potential PET-MAD (69 atoms): 95 s on 16 vCPUs (AMD EPYC).", "a search for a step's saddles with the learned potential PET-MAD (69 atoms): 751 s on 16 vCPUs (AMD EPYC).", "rev-vdW-DF2 search for a saddle and its ends in our DFT code, with the learned potential PET-MAD choosing the steps, 2 runs (69 atoms): 140 to 1,154 s each on 16 vCPUs (AMD EPYC).", "rev-vdW-DF2 relaxation of a slab in our DFT code (64 atoms): 29 s on 16 vCPUs (AMD EPYC).", "rev-vdW-DF2 single point on a slab in our DFT code, with a search for lower electronic states, 3 runs (64 to 69 atoms): 20 to 710 s each on 16 vCPUs (AMD EPYC).", "r²SCAN+rVV10 single point on a slab in our DFT code, with a search for lower electronic states, 2 runs (64 to 69 atoms): 166 to 482 s each on 16 vCPUs (AMD EPYC).", "optB88-vdW single point on a slab in our DFT code, with a search for lower electronic states, 2 runs (64 to 69 atoms): 41 to 357 s each on 16 vCPUs (AMD EPYC).", "RPBE single point on a slab in our DFT code, with a search for lower electronic states, 2 runs (64 to 69 atoms): 45 to 363 s each on 16 vCPUs (AMD EPYC).", "searches for saddles and their ends with a learned potential, and not DFT (69 atoms): 24 s on one shared H100.", "rev-vdW-DF2 force constants of an adsorbate by finite differences in our DFT code (69 atoms): 536 s on 16 vCPUs (AMD EPYC)."]}